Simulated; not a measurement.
{"formula": "V6MnRu5", "space_group": "Immm", "property": "magnetocrystalline anisotropy and orbital moments", "method": {"name": "r²SCAN with spin–orbit coupling, in the projected form, by second variation, summed by tetrahedra, without the spins' canting", "program": "dft", "known_error": "On 20 ferromagnetic metals in our tests, given their measured structures and orders, it had the measured easy direction for 16 and the anisotropy constant within a factor of two for 10, but another order can reverse its sign. r²SCAN has no unique form for spins that can tilt. On 60 random magnets with small cells, in the DFT code but with smearing, older PAW data and coarser k-meshes, the spin–orbit part in its multicollinear form, which we trust less, differed from the projected form's by a median of 21%, and had the other sign for 6."}, "notes": ["In the calculated order, spins are opposed in all of the Mn–V2 pairs at 2.53 Å and in all of the Mn–V1 pairs at 2.56 Å. An element's sites are numbered as they come in the structure. The real crystal's pattern can be another.", "The anisotropy is for 0 K, and includes the dipolar energy. We haven't tested the orbital moments against measurements.", "The remaining notes are on the crystal's structure and ground state.", "r²SCAN can give a metal moments that are too large, or that the real one lacks, and can choose the wrong order."], "caution": "Some of these results are doubtful; see the notes after them.", "structure": {"cell": {"a": 4.211, "b": 5.983, "c": 12.688}, "sites": [["V", "4g", 0, 0.2439, 0], ["V", "8l", 0, 0.2539, 0.3375], ["Mn", "2b", 0, 0.5, 0.5], ["Ru", "2c", 0.5, 0.5, 0], ["Ru", "4i", 0, 0, 0.1694], ["Ru", "4j", 0.5, 0, 0.3317]], "relaxed_in": "r²SCAN", "starting_structure": "a calculated one from the Alexandria database"}, "values": {"anisotropy_constant_MJ_per_m3": 0.021, "anisotropy_energy_meV_per_magnetic_atom": 0.0031, "easy_axis": "c", "hard_axis": "a", "direction_is_clear_of_the_k_point_error": false, "spin_magnetisation_T": 0.27, "orbital_moments_μB": {"spins along c": {"V1": -0.016, "V2": -0.007, "Mn": 0.014, "Ru1": 0.023, "Ru2": 0.019, "Ru3": 0.016}, "spins along b": {"V1": -0.009, "V2": -0.01, "Mn": 0.011, "Ru1": 0.021, "Ru2": 0.018, "Ru3": 0.015}}}, "ground_state": {"method": "r²SCAN", "program": "dft", "energy_above_hull_meV_per_atom": 59, "magnetic_order": "ferrimagnetic"}, "notes_on_the_results": {"notes": ["Spin–orbit coupling is added to the collinear state by second variation. In r²SCAN the spin moments within atomic spheres are V1 1.23, V2 0.98, Mn −2.27, Ru1 −0.34, Ru2 −0.28, Ru3 −0.20 μB. The magnetic atoms are taken to be those of V1, V2 and Mn.", "The easiest direction comes out as c. Spins along b cost 0.0031 meV per magnetic atom more, and along a, the hardest, 0.0041. The barrier between the first two is K = 0.0215 MJ/m³, to within about 0.0229 from the k-points and how they are summed. K is too near its error, so which direction is easier isn't settled.", "In meV per magnetic atom, the energy along b less that along c is made of +0.0058 from spin–orbit coupling in second variation with smearing, −0.0032 from removing the smearing and +0.0005 from the dipolar fields between the atoms (without a sample's shape). Half the change in each element's spin–orbit energy is V +0.0010, Mn +0.0000, Ru +0.0045. That splits what two elements cause together equally between them, and would add up to the first part if second order were exact. The shares leave out what removing the smearing adds, so they are at best a rough guide to which element causes the anisotropy.", "Orbital moments are means over a site's atoms, projected on orthogonalised (Löwdin) atomic orbitals, in second variation, and positive where parallel to the atom's spin.", "The anisotropy field 2|K|/M would be 0.202 T and the hardness 0.62, but no field, magnetic hardness or energy product is given as a value, since K's sign isn't settled.", "The dipolar part is summed over the spin density of the run without spin–orbit coupling. It leaves out each atom's field on itself, taking an atom to be all the points that lie nearest to it.", "In its projected form, r²SCAN sees the spin density only along the direction that is being tested, so a tilt of the spins away from that direction has no exchange field. Symmetry lets the spins cant when they lie along some of these directions. The projected form leaves out the energy of that canting, which can exceed the whole anisotropy, and reverse its sign.", "The finest k-mesh has 1,944 points. The directions' energies are summed on it by tetrahedra, which have no smearing but converge more slowly with the k-mesh. The density, the spin and orbital moments and the elements' shares have a Gaussian smearing of 0.1 eV. The PAW data and the cutoff, of 528 eV, are the defaults of the DFT code."]}, "run_times": {"this_property": ["r²SCAN single point (12 atoms, 243 k-points, spin-polarised): 76 s on 4 vCPUs (Intel Xeon).", "NumPy and SciPy, dipolar sum over the spin density: 12 s on 4 vCPUs (Intel Xeon).", "r²SCAN single point with force-theorem magnetic anisotropy, continued from the converged state (12 atoms, 243 k-points, 1,944-point k-mesh for the non-self-consistent bands, spin-polarised): 13 min on 4 vCPUs (Intel Xeon).", "Together these used 58 vCPU-minutes."]}}